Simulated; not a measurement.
{"material": "amorphous AlNbO₄ on GaN", "family": "amorphous insulators on GaN and silicon carbide", "design": {"channel": "GaN", "host": "Nb", "guest": "Al", "share": 0.5, "nitrogen": 0}, "what": "one cell of amorphous AlNbO₄", "formula": "Al18Nb18O72", "method": "Quenched from the melt with the learned potential PET-MAD, which also gave the vibrations, and relaxed with its cell in r²SCAN (our DFT code). The gap with vibrations is from one snapshot, so its difference from the gap at rest is noisy. A gap is at Γ. It passes over one filled level for every 20 anions, and up to as many empty ones that are spread over fewer than ten atoms. Our DFT code is version 0.2.0, and VASP is version 6.6.1, in our patched build r10. PET-MAD gives forces in two ways, as the gradient of its energy and by a quicker direct prediction, which needn't agree with it. This cell was quenched with the gradient, and the glasses in the method's own check against measurements with the direct forces. The optical permittivity is from r²SCAN in VASP.", "check_against_measurements": {"summary": "Barriers for holes were compared with 18 photoemission values from three groups, mostly of simple oxides on GaN. A change of insulator within one group's values was 0.63 eV off, against 1.03 eV for predicting no change, but among the metal oxides alone it was hardly better than predicting no change. Barriers for electrons failed the same check (1.6 eV off, no better than no change), and oxynitrides, the interface's own dipole and the other properties are unchecked.", "properties": {"barrier for holes": {"bar": "missed, with an error in a change of 0.63 eV, where 0.5 was allowed and predicting no change gives 1.03", "least_change_taken_as_resolved": "0.65 eV"}}, "failed": {"barrier for electrons": "an error in a change of 1.63 eV, against a bar of 0.50 and 1.60 for predicting no change"}}, "known_limit": "Against 12 measured cases on GaN and SiC, ten of this method's conduction edges were within about 0.8 eV, as often high as low. MgO's was about 3 eV too low, and that of an oxide of Al and Ti 1.5 eV too high. So a change in the barrier for electrons between insulators was no better than predicting none.", "caveats": ["By our own rule, a cell is partly crystallised if its cations' strongest Bragg peak is over half a perfect crystal's. Glassy ones have 0.15 to 0.4 of it, and some lie between.", "The hybrid's gaps of these glasses can miss those of real films by about 2 eV either way. Silica's is 9.9 eV against a measured 8.9 (Afanas'ev and Stesmans, 2000), and MgO's barriers on GaN are 2.3 eV for holes and 0.1 for electrons, against a measured 1.2 and 2.8 (Supardan and colleagues, 2019)."], "quench_ps": 14.4, "partly_crystallised": false, "density_g_cm3": 3.4, "optical_permittivity_zz": 3.284, "gap_ev": {"r2scan": 3.914, "hse06": 5.003, "dielectric_dependent_pbe0": 6.284, "dielectric_dependent_pbe0_with_vibrations": 6.013}, "cations": {"Al": {"anions_around": 4.333, "median_bond_angstrom": 1.785}, "Nb": {"anions_around": 5.222, "median_bond_angstrom": 1.925}}, "largest_force_left_ev_angstrom": 0.031, "structure_from_learned_potential": {"lattice_angstrom": [[11.77, 0.0, 0.0], [0.0, 11.77, 0.0], [0.0, 0.0, 11.77]], "sites_fractional": [["O", 0.9335, 0.1472, 0.6542], ["O", 0.3261, 0.1007, 0.0218], ["Al", 0.173, 0.4693, 0.7017], ["O", 0.7422, 0.2689, 0.2146], ["O", 0.0471, 0.7505, 0.5698], ["O", 0.3497, 0.7978, 0.006], ["O", 0.4379, 0.3327, 0.5258], ["O", 0.5524, 0.3687, 0.3145], ["O", 0.3965, 0.5671, 0.0634], ["Nb", 0.6652, 0.9175, 0.8293], ["O", 0.8015, 0.037, 0.195], ["Nb", 0.038, 0.1374, 0.0216], ["O", 0.5789, 0.4045, 0.0677], ["O", 0.428, 0.4133, 0.8808], ["O", 0.1556, 0.2006, 0.9458], ["O", 0.895, 0.598, 0.5216], ["O", 0.665, 0.4718, 0.5041], ["O", 0.0483, 0.4013, 0.2925], ["Nb", 0.8846, 0.6876, 0.2293], ["O", 0.3519, 0.0857, 0.2984], ["O", 0.9637, 0.9664, 0.5012], ["O", 0.3595, 0.2023, 0.8003], ["Nb", 0.4436, 0.5374, 0.7674], ["Al", 0.2993, 0.4077, 0.5002], ["Nb", 0.594, 0.2992, 0.1824], ["Al", 0.9197, 0.578, 0.6737], ["O", 0.2393, 0.5737, 0.2458], ["O", 0.7589, 0.1071, 0.5037], ["Nb", 0.9154, 0.1127, 0.5016], ["O", 0.5702, 0.3992, 0.7274], ["Nb", 0.6941, 0.929, 0.1553], ["Nb", 0.0713, 0.6232, 0.4836], ["Nb", 0.0981, 0.516, 0.1757], ["Al", 0.8532, 0.1755, 0.2194], ["Al", 0.6329, 0.061, 0.5758], ["O", 0.2009, 0.9339, 0.5521], ["O", 0.8102, 0.8628, 0.8571], ["O", 0.4354, 0.6659, 0.8449], ["O", 0.5874, 0.2021, 0.9037], ["Al", 0.6646, 0.4898, 0.6584], ["O", 0.0191, 0.6327, 0.3322], ["O", 0.6786, 0.7036, 0.5009], ["Nb", 0.3614, 0.8445, 0.8361], ["Al", 0.9458, 0.8214, 0.8249], ["O", 0.9515, 0.5922, 0.1244], ["O", 0.268, 0.9684, 0.8449], ["O", 0.1414, 0.0066, 0.3414], ["Al", 0.2569, 0.1183, 0.8654], ["Al", 0.4755, 0.0084, 0.3498], ["O", 0.6892, 0.0232, 0.7204], ["Al", 0.3184, 0.8314, 0.5344], ["O", 0.766, 0.7837, 0.1657], ["O", 0.5345, 0.1052, 0.449], ["Al", 0.4362, 0.4296, 0.0296], ["O", 0.6304, 0.793, 0.7341], ["O", 0.5385, 0.1648, 0.6521], ["O", 0.215, 0.3466, 0.6216], ["O", 0.2061, 0.5283, 0.4662], ["Nb", 0.5078, 0.2561, 0.794], ["Nb", 0.0978, 0.9098, 0.2259], ["O", 0.0833, 0.1928, 0.4926], ["O", 0.2194, 0.7326, 0.8172], ["O", 0.9431, 0.2226, 0.1109], ["O", 0.2415, 0.3172, 0.3897], ["O", 0.5921, 0.9162, 0.5455], ["O", 0.3134, 0.5263, 0.6789], ["Nb", 0.3315, 0.6379, 0.3768], ["Al", 0.533, 0.422, 0.4477], ["O", 0.7962, 0.5113, 0.7088], ["O", 0.1675, 0.6359, 0.0491], ["O", 0.497, 0.9176, 0.8592], ["O", 0.3764, 0.9285, 0.4322], ["O", 0.3868, 0.825, 0.6716], ["Nb", 0.1088, 0.2609, 0.332], ["O", 0.4048, 0.7102, 0.2544], ["Al", 0.7605, 0.5873, 0.4585], ["Al", 0.1842, 0.2008, 0.6075], ["O", 0.9661, 0.6784, 0.7766], ["Al", 0.0109, 0.0749, 0.7579], ["O", 0.2076, 0.8103, 0.1975], ["Al", 0.0631, 0.8946, 0.589], ["O", 0.9639, 0.8317, 0.259], ["O", 0.0553, 0.5224, 0.6241], ["O", 0.5554, 0.5971, 0.6614], ["O", 0.4307, 0.7236, 0.4902], ["Nb", 0.1101, 0.6615, 0.8942], ["O", 0.1262, 0.5095, 0.8357], ["O", 0.1739, 0.1974, 0.2001], ["Nb", 0.3425, 0.1752, 0.1524], ["O", 0.222, 0.7357, 0.4476], ["O", 0.0755, 0.9998, 0.0961], ["O", 0.1493, 0.1307, 0.7356], ["O", 0.5718, 0.9429, 0.2554], ["O", 0.3018, 0.1371, 0.5335], ["O", 0.513, 0.163, 0.1683], ["O", 0.1286, 0.4137, 0.0785], ["Al", 0.2609, 0.0254, 0.4331], ["O", 0.3708, 0.3282, 0.1189], ["O", 0.6599, 0.9483, 0.0064], ["Al", 0.4437, 0.185, 0.5354], ["O", 0.4111, 0.508, 0.4312], ["O", 0.0104, 0.9246, 0.729], ["O", 0.9586, 0.0874, 0.8961], ["Nb", 0.5653, 0.7683, 0.5859], ["O", 0.7878, 0.5993, 0.3135], ["O", 0.9398, 0.1813, 0.342], ["Nb", 0.3177, 0.6911, 0.1131], ["O", 0.0263, 0.7907, 0.9454]]}, "structure_after_r2scan": {"lattice_angstrom": [[11.75, -0.179, -0.023], [-0.179, 11.925, -0.044], [-0.023, -0.044, 11.538]], "sites_fractional": [["O", 0.936, 0.1476, 0.6592], ["O", 0.3283, 0.0951, 0.021], ["Al", 0.1688, 0.4691, 0.6997], ["O", 0.7423, 0.268, 0.1984], ["O", 0.0433, 0.7517, 0.5621], ["O", 0.3489, 0.7953, 0.0046], ["O", 0.4361, 0.3342, 0.5309], ["O", 0.5581, 0.3583, 0.318], ["O", 0.3896, 0.5649, 0.0603], ["Nb", 0.6683, 0.919, 0.8343], ["O", 0.806, 0.0378, 0.2047], ["Nb", 0.048, 0.1391, 0.0289], ["O", 0.5755, 0.4144, 0.0714], ["O", 0.4231, 0.4121, 0.8794], ["O", 0.1646, 0.2007, 0.9465], ["O", 0.8929, 0.5969, 0.5183], ["O", 0.6633, 0.4772, 0.5032], ["O", 0.0496, 0.4008, 0.2943], ["Nb", 0.8813, 0.686, 0.2196], ["O", 0.3508, 0.0843, 0.2996], ["O", 0.9636, 0.968, 0.5019], ["O", 0.3616, 0.2015, 0.7963], ["Nb", 0.4419, 0.5365, 0.7656], ["Al", 0.2982, 0.4106, 0.5053], ["Nb", 0.593, 0.2996, 0.1762], ["Al", 0.9193, 0.5795, 0.6717], ["O", 0.2345, 0.5745, 0.2441], ["O", 0.7598, 0.1054, 0.506], ["Nb", 0.9165, 0.1119, 0.504], ["O", 0.5708, 0.4056, 0.7316], ["Nb", 0.6984, 0.9295, 0.1607], ["Nb", 0.0711, 0.6236, 0.4788], ["Nb", 0.0915, 0.5149, 0.1719], ["Al", 0.8523, 0.1792, 0.2201], ["Al", 0.6323, 0.0635, 0.5793], ["O", 0.2025, 0.9296, 0.5528], ["O", 0.8121, 0.8641, 0.8611], ["O", 0.4299, 0.663, 0.8429], ["O", 0.5813, 0.2177, 0.9184], ["Al", 0.6639, 0.4962, 0.6599], ["O", 0.0155, 0.6284, 0.3261], ["O", 0.681, 0.7078, 0.4993], ["Nb", 0.361, 0.8438, 0.836], ["Al", 0.9464, 0.8222, 0.8288], ["O", 0.9471, 0.5889, 0.1152], ["O", 0.273, 0.9671, 0.8406], ["O", 0.1421, 0.0003, 0.3416], ["Al", 0.26, 0.115, 0.8637], ["Al", 0.4759, 0.01, 0.3489], ["O", 0.6881, 0.026, 0.7262], ["Al", 0.3184, 0.8301, 0.5325], ["O", 0.7652, 0.7853, 0.1611], ["O", 0.5339, 0.1063, 0.4526], ["Al", 0.4324, 0.4307, 0.031], ["O", 0.6326, 0.7948, 0.7347], ["O", 0.545, 0.1715, 0.6563], ["O", 0.2079, 0.345, 0.6236], ["O", 0.2056, 0.5277, 0.4652], ["Nb", 0.5084, 0.2632, 0.7988], ["Nb", 0.1002, 0.9048, 0.2226], ["O", 0.0868, 0.1875, 0.4911], ["O", 0.2162, 0.7341, 0.8092], ["O", 0.9507, 0.2226, 0.116], ["O", 0.2418, 0.3188, 0.3906], ["O", 0.5923, 0.9185, 0.546], ["O", 0.3126, 0.5207, 0.6703], ["Nb", 0.3322, 0.634, 0.3778], ["Al", 0.5314, 0.4214, 0.4475], ["O", 0.7958, 0.515, 0.7137], ["O", 0.1635, 0.6344, 0.0473], ["O", 0.5008, 0.912, 0.864], ["O", 0.3767, 0.9274, 0.4305], ["O", 0.3914, 0.8241, 0.6695], ["Nb", 0.1077, 0.2619, 0.3312], ["O", 0.4062, 0.7069, 0.2532], ["Al", 0.7579, 0.592, 0.4551], ["Al", 0.1865, 0.1988, 0.6089], ["O", 0.9655, 0.682, 0.7752], ["Al", 0.0116, 0.0721, 0.7614], ["O", 0.2103, 0.8085, 0.1965], ["Al", 0.0618, 0.8938, 0.5875], ["O", 0.9648, 0.8252, 0.2575], ["O", 0.0531, 0.5244, 0.6216], ["O", 0.5549, 0.5992, 0.6608], ["O", 0.4306, 0.7226, 0.4878], ["Nb", 0.1069, 0.6634, 0.8908], ["O", 0.1215, 0.5117, 0.8347], ["O", 0.1724, 0.1938, 0.1981], ["Nb", 0.3425, 0.1723, 0.1527], ["O", 0.2218, 0.731, 0.4472], ["O", 0.0804, 0.9977, 0.0942], ["O", 0.1516, 0.1248, 0.7359], ["O", 0.5736, 0.9432, 0.258], ["O", 0.3041, 0.1363, 0.5363], ["O", 0.5114, 0.1618, 0.1708], ["O", 0.1216, 0.4122, 0.0748], ["Al", 0.2626, 0.0228, 0.4345], ["O", 0.3719, 0.3242, 0.1185], ["O", 0.6642, 0.9573, 0.0111], ["Al", 0.4461, 0.188, 0.5393], ["O", 0.4118, 0.5051, 0.4271], ["O", 0.0104, 0.9238, 0.7304], ["O", 0.9639, 0.086, 0.9031], ["Nb", 0.5674, 0.7714, 0.585], ["O", 0.7823, 0.6012, 0.3068], ["O", 0.936, 0.1905, 0.3473], ["Nb", 0.3153, 0.688, 0.1124], ["O", 0.0282, 0.7903, 0.9498]]}, "run_times": ["r²SCAN and HSE06 on the channel's crystal in our DFT code (4 atoms): 11 s on 16 vCPUs (Intel Xeon).", "melt and quench of the insulator on the channel with PET-MAD, 10 runs (291 atoms): 1,407 to 2,378 s each on 16 vCPUs (AMD EPYC).", "r²SCAN relaxation of the stack in our DFT code, 10 runs (381 atoms): 387 to 877 s each on 16 vCPUs (AMD EPYC, Intel Xeon).", "melt, quench and vibrations of the glass with PET-MAD, on its energy's gradient, 6 runs (108 atoms): 4,153 to 4,322 s each on 4 vCPUs (AMD EPYC).", "r²SCAN relaxation of the glass in our DFT code, 6 runs (108 atoms): 162 to 330 s each on 16 vCPUs (AMD EPYC, Intel Xeon).", "levels of the glass in our DFT code, once with HSE06 and twice with dielectric-dependent PBE0, 6 runs (108 atoms): 221 to 320 s each on 16 vCPUs (AMD EPYC, Intel Xeon)."]}